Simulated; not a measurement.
{"property": "formation energy and charge levels of a defect in a 2D semiconductor or insulator", "host": "monolayer InSe (GaSe type)", "formula": "InSe", "defect": "Pb on a site of In beside O on a site of Se", "symbol": "Pb_In–O_Se", "series": ["Atoms on a site of In, beside O on a site of Se, in monolayer InSe, with what is put in changing", "Monolayers with Pb on the site of a cation beside O on the site of an anion, with the host changing"], "method": "Plane-wave PAW DFT in our DFT code, on a free-standing monolayer that repeats only in its plane, with no symmetry and no vibrations. r²SCAN+rVV10 made 75 rough relaxations in a cell of 36 sites at one k-point, from different sites, remade bonds, random moves and net spins, and from the lowest neutral shapes among 120 relaxations in a learned potential. The search had no starts from the learned potential PET-MAD. In 3,051 other cases its starts gave a neutral form over 0.1 eV (4% of a typical gap) below the other first starts' in 1.0%, and such a form of another defect in 2.4%. That test covered only neutral states. r²SCAN+rVV10 relaxed the lowest few at each charge in the main cell of 144 sites at Γ, and HSE06, which has no dispersion here, relaxed the lowest few of those, and each charge's shape at the next. r²SCAN+rVV10 also tried HSE06's lowest. rev-vdW-DF2 relaxed only r²SCAN+rVV10's lowest, or failing that HSE06's. Each of these three functionals has its own lattice, which is held. Forces were brought under 0.025 eV/Å. The charges from −2 to +2 were tried. The screened hybrid is a single point on HSE06's structure. It is r²SCAN with a share of exact exchange that follows the sheet's calculated screening, from 14% at short range to 100% at long range. Spin–orbit coupling is only in the values that name it, which are single points with any moment along the normal. Each listed charge's lowest state in the main cell was tested by our DFT code's search for lower electronic states. A charged cell is corrected to a lone defect by our own form of the dielectric-slab correction (after Komsa and others, Phys. Rev. X 4, 031044), with r²SCAN+rVV10's static polarisabilities and the far atoms' potentials.", "lab_check_and_known_error": "This kind missed its lab check for levels, sites and ionisation energies, and passed it for the type of doping. The levels were measured by tunnelling in Mo and W dichalcogenides on substrates, while these sheets are free, and are themselves uncertain by 0.1 to 0.35 eV. With spin–orbit shifts added, HSE06's one-electron levels missed 21 measured depths by 0.30 eV on average (14% of the gap, against a mark of 10%), mostly by being shallower, and ordered 87% of clearly different pairs rightly. Its charge transition levels missed 12 by 0.29 eV (15%), the screened hybrid's by 0.27 (14%), and both ordered only 55% rightly. HSE06 had the measured type of doping in 24 of 26 cases, and the site, shape or spin in 10 of 14, some of them measured on thicker crystals, and two hosts' ionisation energies missed by 3% on average. Before doubtful measurements were set aside those were 25 of 29, 10 of 15 and, for three hosts, 6%. No formation energy was checked against a measurement. In r²SCAN+rVV10, and mostly in Mo and W dichalcogenides, a cell about twice as large moved formation energies and levels by 0.02 eV on average (under 1% of the mean energy or gap), though a shallow carrier's can move by 0.2. In that functional VASP repeated 49 formation energies to 0.02 eV on average (0.7% of their mean size), and 99 levels to under 0.01 eV (0.3% of the gap). In 59 cases from across this kind, a search with three times the starts found an HSE06 state that was over 0.1 eV lower (4% of a typical gap) at 10 of 195 charges, by up to 0.85 eV, though at none in a Mo or W dichalcogenide.", "definitions": "A defect counts as named while its guests stay near their sites and no other atom leaves its own by most of a bond. Other defects of the same atoms, such as swaps, weren't searched in full. Charge transition levels are thermodynamic, between the lowest shapes and spins found at each charge, and include the weakly screened energy of charging a sheet in vacuum. Of the band gaps, only the screened hybrid's and G₀W₀'s have that energy too, so a level just beyond another method's edge (a negative depth) can be inside a free sheet's gap. The screened hybrid's depths can be a few tenths of an eV too large, as its gap is mostly wider than G₀W₀'s and lacks spin–orbit coupling. A substrate or a dielectric would narrow the gap, and make donors and acceptors shallower. A carrier spreads over the cell if its mean weight on the outer half of the atoms is over 60% of that on all. A charge that is only such a carrier isn't counted, and a method that doesn't hold a charge has no value for its levels. A defect that is positive at mid-gap acts as a donor, and one that is negative as an acceptor, while a neutral one may still be a deep trap. There two charges are given where a level lies within 0.1 eV, and a neutral defect's spread carrier counts as given up. The screening length is 2π times the in-plane polarisability. One-electron levels are Kohn–Sham eigenvalues above that method's valence band, aligned by the far atoms with no charge correction. They're among the ten bands on either side of the last filled one, less those that spread over the cell. Without spin or spin–orbit coupling each holds two electrons. HSE06's solid reservoirs have r²SCAN+rVV10's cells, which are scaled to its own minimum unless they hold layers, chains or molecules. In a limit that is rich in one of the host's elements, the monolayer sets the other's, and no further compound is considered. A method in which the monolayer is unstable against its elements has no such limits. Heights count from the bent sheet, and nearest atoms are in Å from the defect's middle, with z along the normal. Moments are Hirshfeld's. A small v is a vacancy.", "notes": ["At the charge +2, r²SCAN+rVV10 didn't hold a further hole at the defect.", "At the charge -2, r²SCAN+rVV10 didn't hold a further electron at the defect."], "host_values": {"lattice_constants_Å": {"HSE06": [4.039], "r²SCAN+rVV10": [4.007], "rev-vdW-DF2": [4.049]}, "bonds_in_HSE06_Å": {"In–Se": [2.65], "In–In": [2.8]}, "band_gap_eV": {"HSE06": 2.27, "screened hybrid": 3.18, "r²SCAN+rVV10": 2.07, "rev-vdW-DF2": 1.46, "r²SCAN+rVV10 with spin–orbit coupling": 2.05, "G₀W₀ from r²SCAN, on HSE06's structure": 3.02}, "valence_band_from_the_vacuum_eV": {"HSE06": -6.43, "screened hybrid": -6.95, "r²SCAN+rVV10": -6.27, "rev-vdW-DF2": -6.16, "r²SCAN+rVV10 with spin–orbit coupling": -6.24}, "static_screening_length_in_r²SCAN+rVV10_Å": 40.1, "carriers_trapped_by_the_perfect_sheet": {"about": "In the same cells and methods, the sheet with no defect was searched for a pair of holes or of electrons that traps itself, from joined atoms and broken bonds, and in HSE06 for a single carrier, from a few distortions. A positive depth means that they are lower trapped than in the band, and a negative one that the state is metastable. No barrier to trapping was calculated, and none of this was checked against a measurement.", "states": [{"carriers": "a hole", "structure_in_HSE06": "No bond is made or broken. The largest moment is 0.09 μB, on Se.", "transition": "(+1/0)", "above_the_valence_band_eV": {"HSE06": -0.24, "screened hybrid": 0.2}}, {"carriers": "two holes", "structure_in_HSE06": "One In lies 1.09 Å outwards from a site of In, with 3 Se at 2.52 Å. One In lies 1.09 Å outwards from a site of In, with 3 Se at 2.52 Å. Those two sites are 2.80 Å apart, one above the other.", "transition": "(+2/0)", "above_the_valence_band_eV": {"HSE06": -0.41, "screened hybrid": -0.05, "r²SCAN+rVV10": -0.74}}]}, "formation_energy_eV_per_formula_unit": {"HSE06": -1.29, "r²SCAN+rVV10": -1.2, "rev-vdW-DF2": -0.89}}, "formation_energy_when_neutral_eV": {"from fcc Pb, O₂ gas, solid In (I4/mmm) and solid Se (P3_121)": {"HSE06": 0.66, "r²SCAN+rVV10": 0.28, "rev-vdW-DF2": -0.05}, "on the two limits": "They are lower bounds, since a guest's own compounds with the host's elements may form first, which can raise them by several eV.", "In-rich, with Pb from fcc Pb and O from O₂ gas": {"HSE06": -0.63, "r²SCAN+rVV10": -0.91, "rev-vdW-DF2": -0.94}, "Se-rich, with Pb from fcc Pb and O from O₂ gas": {"HSE06": -0.63, "r²SCAN+rVV10": -0.91, "rev-vdW-DF2": -0.94}}, "energy_to_part_it_into_its_two_neutral_defects_eV": {"HSE06": 0.12, "r²SCAN+rVV10": 0.11, "rev-vdW-DF2": 0.1}, "charge_with_the_Fermi_level_at_mid_gap": {"HSE06": "+1 or 0", "screened hybrid": "+1 or 0", "r²SCAN+rVV10": "0", "rev-vdW-DF2": "+1 or 0"}, "charges_stable_within_the_gap": {"HSE06": [1, 0, -1], "screened hybrid": [1, 0, -1]}, "charge_transition_levels": [{"transition": "(+1/0)", "from_the_vacuum_eV": {"HSE06": -5.28, "screened hybrid": -5.43, "r²SCAN+rVV10": -5.35, "rev-vdW-DF2": -5.43, "r²SCAN+rVV10 with spin–orbit coupling": -5.4}, "above_the_valence_band_eV": {"HSE06": 1.16, "screened hybrid": 1.52, "r²SCAN+rVV10": 0.92, "rev-vdW-DF2": 0.73, "r²SCAN+rVV10 with spin–orbit coupling": 0.84}, "below_the_conduction_band_eV": {"HSE06": 1.11, "screened hybrid": 1.66, "r²SCAN+rVV10": 1.15, "rev-vdW-DF2": 0.73, "r²SCAN+rVV10 with spin–orbit coupling": 1.2}}, {"transition": "(0/-1)", "from_the_vacuum_eV": {"HSE06": -5.02, "screened hybrid": -5.08, "r²SCAN+rVV10": -4.98, "rev-vdW-DF2": -5.1, "r²SCAN+rVV10 with spin–orbit coupling": -4.95}, "above_the_valence_band_eV": {"HSE06": 1.42, "screened hybrid": 1.86, "r²SCAN+rVV10": 1.29, "rev-vdW-DF2": 1.06, "r²SCAN+rVV10 with spin–orbit coupling": 1.29}, "below_the_conduction_band_eV": {"HSE06": 0.85, "screened hybrid": 1.32, "r²SCAN+rVV10": 0.78, "rev-vdW-DF2": 0.4, "r²SCAN+rVV10 with spin–orbit coupling": 0.76}}], "agreement_of_the_methods": "HSE06, r²SCAN+rVV10 and rev-vdW-DF2 disagree on the sign of the formation energy from the elements, and span 0.71 eV, or 108% of the largest. HSE06, screened hybrid, r²SCAN+rVV10 and rev-vdW-DF2 agree on its charge at mid-gap, though a level lies close to there. From the vacuum, the 4 functionals' (+1/0) levels span 0.15 eV, or 7% of HSE06's gap. From the vacuum, the 4 functionals' (0/-1) levels span 0.12 eV, or 5% of HSE06's gap.", "states": [{"charge": 1, "method": "HSE06", "net_spin_μB": 0, "structure": "One Se lies 1.14 Å from the sheet's middle plane, in a hollow, with 3 In at 2.74, 2.80 and 2.92 Å and 1 Pb at 2.88 Å. One Pb lies 0.55 Å beyond the sheet's outer plane of atoms, with 1 O at 2.22 Å and 2 Se at 2.88 Å. One O lies 0.64 Å inwards and 0.23 Å sideways from a site of Se, with 2 In at 2.15 Å and 1 Pb at 2.22 Å. A site of In is empty, and around it In–Se is 4.97 Å, against 4.68 Å in the perfect sheet. A site of Se is empty, and around it In–In is 4.34 Å, against 4.04 Å in the perfect sheet. The sheet bends by 0.3 Å across the cell. The Pb and the O are 2.23 Å apart.", "Bader_charges_e": ["Se -0.90", "Pb +1.13", "O -1.28"], "one_electron_levels_in_the_gap_eV": {"HSE06": ["2.22: empty, 45% on In, 45% on Se, 9% on Pb"], "r²SCAN+rVV10 with spin–orbit coupling": ["1.78 (×2): empty"]}, "charge_correction_eV": 0.72, "nearest_atoms": ["Se -0.69 -1.02 0.99", "Pb 0.55 0.41 3.15", "O 0.74 2.30 1.99", "In 2.58 3.23 1.42", "In -1.07 3.23 1.30", "Se 2.78 -1.38 2.78", "In 0.38 -0.43 -1.46", "In -3.35 -0.12 0.88", "In -1.21 -3.89 0.96", "Se -5.12 -1.39 2.39", "Se -1.25 5.50 2.64", "Se -3.12 1.96 2.47", "Se 2.68 5.55 2.69", "Se -3.23 -4.78 2.42", "Se 4.62 2.13 2.75", "Se 0.60 -4.86 2.58", "In 2.71 -3.69 1.48", "In 2.70 3.19 -1.36", "In 4.77 -0.22 1.56", "Se -1.44 -1.51 -2.98", "In -1.37 -3.90 -1.82", "In -3.50 -0.23 -1.88"], "next_states_found": [{"higher_by_eV": {"HSE06": 0.11}, "net_spin_μB": 0, "structure": "One Pb lies 0.30 Å inwards and 0.22 Å sideways from a site of In, with 1 O at 2.23 Å, 2 Se at 2.76 Å and 1 In at 3.17 Å. One O lies 0.84 Å inwards from a site of Se, with 2 In at 2.16 Å and 1 Pb at 2.23 Å. The two sites are 2.65 Å apart. The sheet bends by 0.2 Å across the cell. The Pb and the O are 2.24 Å apart."}]}, {"charge": 0, "method": "HSE06", "net_spin_μB": 1, "structure": "One Pb lies 0.09 Å outwards and 0.32 Å sideways from a site of In, with 1 O at 2.33 Å, 2 Se at 2.84 Å and 1 In at 3.12 Å. One O lies 0.74 Å inwards and 0.27 Å sideways from a site of Se, with 2 In at 2.11 Å and 1 Pb at 2.33 Å. The two sites are 2.64 Å apart. The Pb and the O are 2.32 Å apart.", "largest_moments_μB": ["In 0.22", "Pb 0.18", "Se 0.09", "Se 0.09", "Se 0.08", "Se 0.08", "Se 0.08"], "Bader_charges_e": ["Pb +0.86", "O -1.25"], "one_electron_levels_in_the_gap_eV": {"HSE06": ["0.86: up, filled, 47% on Se, 28% on In, 18% on Pb, 7% on O", "0.01: down, filled, 66% on Se, 34% on In", "1.62: down, empty, 44% on Se, 33% on In, 17% on Pb, 6% on O"], "r²SCAN+rVV10 with spin–orbit coupling": ["0.85: filled", "1.31: empty"]}, "nearest_atoms": ["Pb 0.00 -1.14 1.43", "O 0.00 1.14 1.84", "In -1.83 2.05 1.31", "In 1.83 2.05 1.31", "Se -2.07 -2.63 2.68", "Se 2.07 -2.64 2.69", "In 0.00 -1.46 -1.67", "Se -1.97 4.35 2.62", "Se 1.97 4.35 2.62", "Se 3.87 0.88 2.58", "Se -3.88 0.88 2.58", "In -2.01 2.05 -1.49", "In 2.01 2.05 -1.49", "In -2.02 -4.94 1.40", "In 2.01 -4.94 1.40", "In 4.03 -1.47 1.38", "In -4.03 -1.47 1.38"], "next_states_found": [{"higher_by_eV": {"HSE06": 0.14}, "net_spin_μB": 1, "structure": "One Pb lies 0.78 Å beyond the sheet's outer plane of atoms, with 1 O at 2.25 Å and 2 Se at 2.82 and 2.88 Å. One O lies 0.58 Å inwards and 0.18 Å sideways from a site of Se, with 2 In at 2.13 Å and 1 Pb at 2.25 Å. A site of In is empty, and around it Se–Se is 3.92 Å, against 4.04 Å in the perfect sheet. The two sites are 2.64 Å apart. The sheet bends by 0.2 Å across the cell. The Pb and the O are 2.25 Å apart."}]}, {"charge": -1, "method": "HSE06", "net_spin_μB": 0, "structure": "One Pb lies 0.68 Å outwards and 0.46 Å sideways from a site of In, with 1 O at 2.42 Å, 2 Se at 2.93 Å and 1 In at 3.15 Å. One O lies 0.74 Å inwards and 0.54 Å sideways from a site of Se, with 2 In at 2.07 Å and 1 Pb at 2.42 Å. The two sites are 2.64 Å apart. The Pb and the O are 2.43 Å apart.", "Bader_charges_e": ["Pb +0.86", "O -1.28"], "one_electron_levels_in_the_gap_eV": {"HSE06": ["0.05: filled, 64% on Se, 30% on In", "0.11 (×2): filled, 65% on Se, 32% on In", "0.60: filled, 46% on Se, 29% on In, 18% on Pb, 7% on O"], "r²SCAN+rVV10 with spin–orbit coupling": ["0.09 (×4): filled", "0.14 (×2): filled", "0.63 (×2): filled"]}, "charge_correction_eV": 0.67, "nearest_atoms": ["Pb 0.00 -1.21 2.15", "O 0.00 1.21 1.92", "In -1.83 1.94 1.31", "In 1.83 1.94 1.31", "In 0.00 -1.63 -0.97", "Se 2.23 -2.98 2.83", "Se -2.23 -2.98 2.83", "Se -1.99 4.22 2.65", "Se 1.99 4.22 2.65", "Se 3.85 0.69 2.62", "Se -3.85 0.69 2.62", "In -1.98 1.84 -1.47", "In 1.99 1.85 -1.47", "In -4.01 -1.70 1.44", "In 4.01 -1.70 1.44", "In 2.03 -5.18 1.46", "In -2.03 -5.18 1.46"]}], "lowest_neutral_shapes_of_the_search": [{"method": "r²SCAN+rVV10, roughly, in the small cell", "above_the_lowest_eV": 0.0, "net_spin_μB": 1, "structure": "One Pb lies 0.10 Å outwards and 0.32 Å sideways from a site of In, with 1 O at 2.33 Å, 2 Se at 2.84 Å and 1 In at 3.10 Å. One O lies 0.67 Å inwards and 0.27 Å sideways from a site of Se, with 2 In at 2.12 Å and 1 Pb at 2.33 Å. The two sites are 2.64 Å apart. The Pb and the O are 2.34 Å apart."}, {"method": "r²SCAN+rVV10, roughly, in the small cell", "above_the_lowest_eV": 0.18, "net_spin_μB": 1, "structure": "One Pb lies 0.75 Å beyond the sheet's outer plane of atoms, with 1 O at 2.24 Å and 2 Se at 2.81 and 2.88 Å. One O lies 0.60 Å inwards and 0.21 Å sideways from a site of Se, with 2 In at 2.15 Å and 1 Pb at 2.24 Å. A site of In is empty, and around it Se–Se is 3.85 Å, against 4.01 Å in the perfect sheet. The two sites are 2.64 Å apart. The Pb and the O are 2.23 Å apart."}, {"method": "r²SCAN+rVV10, roughly, in the small cell", "above_the_lowest_eV": 0.22, "net_spin_μB": 1, "structure": "One Pb lies 0.69 Å beyond the sheet's outer plane of atoms, with 1 O at 2.25 Å and 2 Se at 2.84 Å. One O lies 0.67 Å inwards and 0.21 Å sideways from a site of Se, with 2 In at 2.14 Å and 1 Pb at 2.25 Å. A site of In is empty, and around it Se–Se is 3.99 Å, against 4.01 Å in the perfect sheet. The two sites are 2.64 Å apart. The Pb and the O are 2.24 Å apart."}], "run_times": ["r²SCAN+rVV10 single point in our DFT code (36 atoms): 12 s on 4 vCPUs (AMD EPYC).", "r²SCAN+rVV10 rough relaxations of the search, up to eight in turn, in our DFT code, 16 runs (36 atoms): 116 to 1,446 s each on 4 vCPUs (AMD EPYC 9755).", "relaxations with a learned potential, and not DFT (36 atoms): 2 s on one shared H100.", "r²SCAN+rVV10 single point in our DFT code, 5 runs (144 atoms): 93 to 453 s each on 16 vCPUs (AMD EPYC, AMD EPYC 9755).", "r²SCAN+rVV10 relaxation in our DFT code, in which at least one calculation stopped for want of memory, 7 runs (144 atoms): 230 to 731 s each on 16 vCPUs (AMD EPYC 9755).", "r²SCAN+rVV10 relaxation in our DFT code, 7 runs (144 atoms): 22 to 36 s each on one H100.", "r²SCAN+rVV10 relaxation in our DFT code, 3 runs (144 atoms): 477 to 629 s each on 16 vCPUs (AMD EPYC 9755).", "HSE06 single point in our DFT code (144 atoms): 19 s on one H100.", "HSE06 relaxation in our DFT code, 11 runs (144 atoms): 19 to 60 s each on one H100.", "HSE06 search for a lower electronic state in our DFT code, 3 runs (144 atoms): 67 to 95 s each on one H100.", "r²SCAN+rVV10 search for a lower electronic state in our DFT code, in which at least one calculation stopped for want of memory, 3 runs (144 atoms): 442 to 525 s each on 16 vCPUs (AMD EPYC 9755).", "r²SCAN+rVV10 search for a lower electronic state in our DFT code, 3 runs (144 atoms): 20 to 26 s each on one H100.", "screened hybrid single point in our DFT code (144 atoms): 60 s on one H200.", "screened hybrid single point with a search for a lower electronic state in our DFT code, 3 runs (144 atoms): 92 to 238 s each on one H100.", "rev-vdW-DF2 single point in our DFT code (144 atoms): 96 s on 16 vCPUs (AMD EPYC).", "rev-vdW-DF2 relaxation with a search for a lower electronic state in our DFT code, 3 runs (144 atoms): 218 to 1,604 s each on 16 vCPUs (AMD EPYC 9755, Intel Xeon 6975P-C).", "r²SCAN+rVV10 spin–orbit single point in our DFT code (144 atoms): 19 s on one H200.", "r²SCAN+rVV10 spin–orbit single point with a search for a lower electronic state in our DFT code, 3 runs (144 atoms): 23 to 65 s each on one H100.", "r²SCAN+rVV10 search for a lower electronic state in our DFT code (144 atoms): 1,173 s on 16 vCPUs (AMD EPYC 9755)."]}